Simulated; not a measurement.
{"formula": "ZrHSeBr", "space_group": "R3m", "property": "electric field gradients and quadrupole couplings", "method": {"name": "r²SCAN+rVV10", "program": "dft", "known_error": "In our tests on 74 crystals, 83 quadrupole couplings of various elements lay typically 10% from the measured ones, and within 25% four times in five, though small ones can be far off."}, "notes": ["The gradients are for atoms at rest. Vzz is the tensor's principal value of largest size. A coupling is the size of eQVzz/h, for the isotope's tabulated quadrupole moment Q (Stone, IAEA, INDC(NDS)-0833, 2021).", "Our tests had no ²H.", "The remaining notes are on the crystal's structure and ground state.", "The gap in r²SCAN+rVV10 is typically 20 to 30% too narrow, by our tests."], "values": {"sites": {"Zr": {"Vzz_1e21_V_per_m2": 2.16, "asymmetry": 0.0, "isotope": "91Zr", "quadrupole_coupling_size_MHz": 9.19, "highest_NQR_line_MHz": 2.76}, "H": {"Vzz_1e21_V_per_m2": -0.63, "asymmetry": 0.0, "isotope": "2H", "quadrupole_coupling_size_MHz": 0.043, "highest_NQR_line_MHz": 0.033}, "Se": {"Vzz_1e21_V_per_m2": -2.26, "asymmetry": 0.0}, "Br": {"Vzz_1e21_V_per_m2": 6.85, "asymmetry": 0.0, "Vzz_axis": "along c", "isotope": "79Br", "quadrupole_coupling_size_MHz": 51.1, "highest_NQR_line_MHz": 25.5}}}, "structure": {"cell": {"a": 3.594, "c": 20.467}, "sites": [["Zr", "3a", 0, 0, 0], ["H", "3a", 0, 0, 0.3373], ["Se", "3a", 0, 0, 0.5824], ["Br", "3a", 0, 0, 0.7605]], "relaxed_in": "r²SCAN+rVV10", "starting_structure": "a calculated one from the Alexandria database"}, "ground_state": {"method": "r²SCAN+rVV10", "program": "dft", "energy_above_hull_meV_per_atom": 0, "magnetic_order": "none"}, "notes_on_the_results": {"notes": ["By Löwdin's projections, Br's p orbital along the axis of Vzz holds 1.71 electrons, and the two across it 1.77 each on average. These counts move charge from anions to cations, so they compare only between sites with like neighbours, and to about 0.03 electron. In our tests an imbalance of under 0.2 electron followed the gradient poorly."]}, "run_times": {"this_property": ["r²SCAN+rVV10 single point with electric field gradients (4 atoms, 578 k-points): 6 s on 4 vCPUs (AMD EPYC).", "r²SCAN+rVV10 single point (4 atoms, 578 k-points): 14 s on 4 vCPUs (Intel Xeon).", "Together these used 80 vCPU-seconds."]}}